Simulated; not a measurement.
{"formula": "As2Se3", "space_group": "C2/m", "property": "a dopant's or impurity's charge states, levels and formation energy", "of": {"defect": "interstitial Pd"}, "series": ["Guests between the atoms in As2Se3 (C2/m)", "Pd between the atoms in different crystals"], "results": {"r²SCAN+rVV10": {"method": {"name": "r²SCAN+rVV10 supercell at one k-point, searched from several starting structures in PBEsol, with more supplied afterwards, corrected for its size, and set against HSE06's band edges, with the energies of the states that are stable or nearly so from a larger supercell of 100 atoms at four k-points", "program": "VASP 6.6.1 for the supercells and the alignment of the band edges, and our DFT code for the host's permittivities, gap in HSE06 and competing phases, with our own scripts for the search, the relaxations and the size correction", "known_error": "As it's run here, against 10 measured levels of interstitials (all in Si or Ge), this method was 0.08 eV off on average, or 7% of the gap (18% at worst), where guessing mid-gap is 27% off. Any that it didn't find in the gap (2) count as at its edge. That passed our mark. As it's run here, against 33 measured levels of 4d and 5d metals on a site (21 in Si or Ge), this method was 0.18 eV off on average, or 14% of the gap (35% at worst), and mostly too high, where guessing mid-gap is 26% off. Any that it didn't find in the gap (5) count as at its edge. That passed our mark. For impurities of all sorts it missed our pass mark in Ge, since it lacked over a fifth of the levels and it often mistook the change from one guest to another: 29 levels were 24% of the gap off on average, and mostly too high. The tests of the method as it's run here weren't blind: the calculation, and our rules for which values count, were refined after results on those cases had been seen, though nothing was fitted to them. Formation energies were checked only for 8 interstitial 3d metals in Si, and were 0.43 eV (16%) from measured ones on average, and mostly too low.", "formation_energies": "They are VASP's, all lowered by 0.03 eV, which is our DFT code's difference from it on single points at a charge of 0, each with its own elements. That is because VASP's PAW files here are lighter."}, "values": {"host_band_gap_in_HSE06_eV": 1.06, "stable_charges": [2, 0, -2], "further_charges_may_be_stable": true, "transition_levels": [{"charges": "+2/0", "above_valence_band_eV": 0.26, "below_conduction_band_eV": 0.8}, {"charges": "0/-2", "above_valence_band_eV": 0.97, "below_conduction_band_eV": 0.09}], "formation_energy_with_fermi_level_at_valence_band_top_eV": {"+3": 0.79, "+2": 0.72, "+1": 0.99, "0": 1.25, "-1": 2.32, "-2": 3.19}, "formation_energy_with_fermi_level_in_mid_gap_eV": 1.25, "growth_for_these_energies": {"favours_the_defect": "most", "chemical_potentials_from_elements_at_0_K_eV": {"Pd": -0.9}, "in_equilibrium_with": ["solid PdSe₂ (structure by analogy)", "solid PdAsSe from the Materials Project"]}, "capture_of_a_carrier": {"check_of_the_relaxation_energy": {"method": "r²SCAN+rVV10 in VASP, on its own structures, corrected for each cell's size", "in_the_first_supercell_at_one_k_point_eV": 0.13, "in_100_atoms_with_four_k_points_eV": 0.15}, "charge_before": 2, "captures": "electron", "zero_phonon_line_eV": 0.79, "relaxation_energy_eV": 0.13, "mean_phonon_energy_meV": 17, "huang_rhys_factor": 7.7, "classical_barrier_to_nonradiative_capture_eV": 0.87, "emission_peak_if_radiative_eV": 0.66, "emission_width_at_300_K_eV": 0.19}}, "bader_charges": {"method": "Bader's partition of r²SCAN+rVV10's density in our DFT code, on VASP's structures and spins, in units of e. They are usually much smaller than formal charges.", "by_the_cell's_charge": {"+2": {"guest": 0.19, "nearest_neighbours": [{"element": "As", "count": 1, "mean_charge": 0.52, "in_the_perfect_crystal": 0.54}, {"element": "Se", "count": 5, "mean_charge": -0.34, "in_the_perfect_crystal": -0.4}]}, "0": {"guest": -0.03, "nearest_neighbours": [{"element": "As", "count": 2, "mean_charge": 0.54, "in_the_perfect_crystal": 0.54}, {"element": "Se", "count": 2, "mean_charge": -0.37, "in_the_perfect_crystal": -0.37}]}, "−2": {"guest": 0.08, "nearest_neighbours": [{"element": "As", "count": 1, "mean_charge": 0.29, "in_the_perfect_crystal": 0.66}, {"element": "Se", "count": 4, "mean_charge": -0.41, "in_the_perfect_crystal": -0.41}]}}}, "second_code": {"method": "Our DFT code repeated the stable states in r²SCAN+rVV10 as single points on VASP's structures and spins, with its own PAW files and its own energies of the elements. It then searched each for a lower electronic state, with the spin free and the atoms held. The structures, the band edges, any change in a larger supercell and any hydrogen-like estimate are taken from the first calculation, so those aren't checked.", "levels_above_valence_band": {"(+2/0)": {"VASP_eV": 0.26, "dft_eV": 0.26, "difference_as_percent_of_the_gap": -0.3}, "(0/−2)": {"VASP_eV": 0.97, "dft_eV": 0.97, "difference_as_percent_of_the_gap": 0.1}}, "formation_energy_from_the_elements_in_mid_gap": {"VASP_eV": 0.38, "dft_eV": 0.35, "difference_as_percent": -7.2}, "search_by_charge": {"+2": "It found no state more than 0.05 eV lower.", "0": "It found no state more than 0.05 eV lower.", "−2": "It found no state more than 0.05 eV lower."}}, "g0w0": {"method": "Our DFT code ran G₀W₀ from r²SCAN, without spin–orbit coupling, on the host's own cell, with a k-mesh of 7×4×3, and on the defect's closed shells, with the supercell's 50 sites and one k-point. A closed shell's quasiparticle gives the level with the atoms held, and our own code corrects that for the cell's size, taking its charge as a point. VASP's energy of the relaxation that follows is added where an electron leaves, and subtracted where one arrives. A level that takes several electrons at once is the mean of its steps. These levels weren't converged in the cell's size or checked against measurements, and a d or f level can depend strongly on the functional from which G₀W₀ starts.", "host's_gap_eV": 1.04, "levels": {"(+2/0)": {"r²SCAN+rVV10's_level_as_percent_of_HSE06's_gap": 25, "G₀W₀'s_level_above_its_valence_band_eV": 0.23, "as_percent_of_its_gap": 22, "steps": [{"from_charge": 2, "to_charge": 1, "G₀W₀'s_level_with_the_atoms_held_eV": 0.52, "r²SCAN+rVV10's_relaxation_energy_eV": 0.13, "change_in_a_larger_supercell_eV": -0.12}, {"from_charge": 0, "to_charge": 1, "G₀W₀'s_level_with_the_atoms_held_eV": 0.0, "r²SCAN+rVV10's_relaxation_energy_eV": 0.18}]}}}}, "HSE06": {"method": {"name": "HSE06 supercell at one k-point, with the atoms relaxed from where r²SCAN+rVV10 left them after a search in PBEsol, and from the structures that were supplied afterwards, and corrected for its size, with r²SCAN+rVV10's changes of energy in a larger supercell of 100 atoms at four k-points", "program": "Our DFT code, after the semilocal runs in VASP 6.6.1, with our own scripts for the search, the relaxations and the size correction", "known_error": "As it's run here, against 9 measured levels of interstitials (all in Si or Ge), this method was 0.13 eV off on average, or 12% of the gap (28% at worst), where guessing mid-gap is 26% off. Any that it didn't find in the gap (2) count as at its edge. That missed our pass mark, since it lacked over a fifth of the levels. It gave no value for 1 more. As it's run here, against 33 measured levels of 4d and 5d metals on a site (21 in Si or Ge), this method was 0.12 eV off on average, or 10% of the gap (32% at worst), and mostly too high, where guessing mid-gap is 26% off. Any that it didn't find in the gap (6) count as at its edge. That passed our mark. For impurities of all sorts it missed our pass mark in Ge, since it lacked over a fifth of the levels and it often mistook the change from one guest to another: 30 levels were 24% of the gap off on average, and mostly too high. The tests of the method as it's run here weren't blind: the calculation, and our rules for which values count, were refined after results on those cases had been seen, though nothing was fitted to them."}, "values": {"host_band_gap_eV": 1.02, "stable_charges": [2, 0, -2], "further_charges_may_be_stable": true, "transition_levels": [{"charges": "+2/0", "above_valence_band_eV": 0.19, "below_conduction_band_eV": 0.84}, {"charges": "0/-2", "above_valence_band_eV": 1.02, "below_conduction_band_eV": 0.01}]}}, "DD-RSH-CAM": {"method": {"name": "DD-RSH-CAM supercell at one k-point, with the atoms relaxed from where r²SCAN+rVV10 left them after a search in PBEsol, and from the structures that were supplied afterwards, and corrected for its size, with r²SCAN+rVV10's changes of energy in a larger supercell of 100 atoms at four k-points", "program": "Our DFT code, after the semilocal runs in VASP 6.6.1, with our own scripts for the search, the relaxations and the size correction", "known_error": "As it's run here, against 9 measured levels of interstitials (all in Si or Ge), this method was 0.23 eV off on average, or 20% of the gap (54% at worst), and mostly too high, where guessing mid-gap is 26% off. Any that it didn't find in the gap (2) count as at its edge. That missed our pass mark, since it lacked over a fifth of the levels. It gave no value for 1 more. As it's run here, against 31 measured levels of 4d and 5d metals on a site (21 in Si or Ge), this method was 0.17 eV off on average, or 13% of the gap (32% at worst), and mostly too high, where guessing mid-gap is 25% off. Any that it didn't find in the gap (6) count as at its edge. That passed our mark. It gave no value for 2 more. For impurities of all sorts it missed our pass mark in Ge, since it lacked over a fifth of the levels and it often mistook the change from one guest to another: 30 levels were 23% of the gap off on average, and mostly too high. The tests of the method as it's run here weren't blind: the calculation, and our rules for which values count, were refined after results on those cases had been seen, though nothing was fitted to them."}, "values": {"host_band_gap_eV": 0.94, "stable_charges": [2, 1, 0], "transition_levels": [{"charges": "+2/+1", "above_valence_band_eV": 0.17, "below_conduction_band_eV": 0.77}, {"charges": "+1/0", "above_valence_band_eV": 0.26, "below_conduction_band_eV": 0.68}], "capture_of_a_carrier": {"check_of_the_relaxation_energy": {"method": "r²SCAN+rVV10 in VASP, on its own structures, corrected for each cell's size", "in_the_first_supercell_at_one_k_point_eV": 0.45, "in_100_atoms_with_four_k_points_eV": 0.27, "note": "If the defect's level is nearly degenerate, those four can hide a real Jahn–Teller distortion, and that cell's value may itself be too low."}, "doubt": "In r²SCAN+rVV10 a larger supercell with four k-points makes the relaxation energy 40% lower. If the defect's level is nearly degenerate, those four can hide a real Jahn–Teller distortion, and that cell's value may itself be too low. Neither cell's value is known to be right. This capture's own is the first cell's, so it and the distance, Huang–Rhys factor, barrier and emission that go with it can't be trusted. The zero-phonon line doesn't depend on it.", "charge_before": 1, "captures": "electron", "zero_phonon_line_eV": 0.68, "relaxation_energy_eV": 0.52, "mean_phonon_energy_meV": null, "huang_rhys_factor": null, "classical_barrier_to_nonradiative_capture_eV": null, "emission_peak_if_radiative_eV": null, "emission_width_at_300_K_eV": null}, "further_charges_may_be_stable": true}}}, "formation_energy_from_the_elements_in_mid_gap": {"about": "The guest comes from its element at 0 K, and any atom that it replaces returns to its own, so no compound limits their chemical potentials. The Fermi level is in the middle of HSE06's gap, and each method has its own lowest charge there. The elements have r²SCAN's structures and magnetic orders in each method, but for weak moments and moves worth under 0.05 eV, and any change that r²SCAN found in a larger supercell is added in each. Unless it's noted otherwise, the r²SCAN and rev-vdW-DF2 values are VASP's, shifted by our DFT code's difference from it on single points in r²SCAN. The HSE06 value comes from the same code and supercells as its levels, with no dispersion forces. The rev-vdW-DF2 value comes from single points in VASP on r²SCAN's structures and spins, at each charge within 0.5 eV of the lowest in r²SCAN. HSE06's and rev-vdW-DF2's formation energies haven't been checked against measurements. The charge in mid-gap is 0 in r²SCAN+rVV10, 0 in HSE06, +1 in rev-vdW-DF2. HSE06's value rests on elemental Pd, and a hybrid is poorly suited to a metal with partly filled d bands.", "r²SCAN+rVV10": {"program": "VASP, shifted towards our DFT code", "charge": 0, "energy_eV": 0.35}, "HSE06": {"program": "our DFT code", "charge": 0, "energy_eV": -0.1, "by_charge_with_fermi_level_at_valence_band_top_eV": {"+2": -0.47, "0": -0.1, "−2": 1.93}}, "rev-vdW-DF2": {"program": "VASP, shifted towards our DFT code", "charge": 1, "energy_eV": 0.59}, "agreement": {"on_the_sign": "too near zero to tell", "spread_eV": 0.69, "spread_as_percent_of_the_mean_size": 199}}, "explaining_quantities": {"about": "These are for the first supercell, and the charges that came out stable, except those whose energy is only an estimate. Each functional relaxes from the last one's structure, and stops once it's predicted to gain under 8 meV more (16 in r²SCAN, after its first step), so distances may be a few hundredths of an Å off its own minimum, or still the last one's. One k-point can split bonds that should be equal, by as much as 6% for a soft centre in a narrow gap, and so a splitting of that size doesn't show a real distortion. A guest's move off its site may be false too. Orbitals are Kohn–Sham ones at the supercell's one k-point, which misses the band edges, and count from that functional's own valence-band top with no correction for the cell's charge, so they aren't transition levels. The nearest atoms needn't all be bonded.", "host_band_edges_on_r²SCAN+rVV10's_structure_with_the_mean_potentials_aligned": {"r²SCAN+rVV10": {"valence_band_top_eV": 0.0, "conduction_band_bottom_eV": 0.74}, "HSE06": {"valence_band_top_eV": -0.15, "conduction_band_bottom_eV": 0.91}}, "host_static_permittivity_in_r²SCAN_principal_values": [13.2, 77.5, 100.7], "r²SCAN+rVV10": {"moments_and_shares": "within VASP's atomic spheres", "by_charge": {"+2": {"nearest_atoms_Å": {"As": [2.43], "Se": [2.54, 2.66, 2.66, 2.68, 2.7]}, "largest_move_of_a_host_atom_Å": 0.29, "the_cell's_moment_μB": 0, "highest_filled_orbital": {"eV": 0.04, "percent_on_the_guest": 22}, "lowest_empty_orbital": {"eV": 0.39, "percent_on_the_guest": 29}}, "0": {"nearest_atoms_Å": {"As": [2.43, 2.44], "Se": [2.49, 2.5]}, "largest_move_of_a_host_atom_Å": 0.55, "the_cell's_moment_μB": 0, "highest_filled_orbital": {"eV": 0.0, "percent_on_the_guest": 24}, "lowest_empty_orbital": {"eV": 1.16, "percent_on_the_guest": 10}}, "-2": {"nearest_atoms_Å": {"As": [2.38], "Se": [2.49, 2.6, 2.61]}, "largest_move_of_a_host_atom_Å": 2.13, "the_cell's_moment_μB": 0, "highest_filled_orbital": {"eV": 0.3, "percent_on_the_guest": 30}, "lowest_empty_orbital": {"eV": 1.23, "percent_on_the_guest": 21}}}}, "HSE06": {"moments_and_shares": "Hirshfeld's and Voronoi's, in our DFT code", "by_charge": {"+4": {"is_settled": false, "nearest_atoms_Å": {"Se": [2.6, 2.6]}, "largest_move_of_a_host_atom_Å": 0.19, "the_cell's_moment_μB": 0, "highest_filled_orbital": {"eV": -0.04, "percent_on_the_guest": 2}, "lowest_empty_orbital": {"eV": 0.58, "percent_on_the_guest": 17}}, "+3": {"is_settled": false, "nearest_atoms_Å": {"As": [2.44], "Se": [2.56, 2.56, 2.72, 2.73]}, "largest_move_of_a_host_atom_Å": 0.31, "the_cell's_moment_μB": 1, "moment_on_the_guest_μB": 0.27, "highest_filled_orbital": {"eV": -0.09, "percent_on_the_guest": 7}, "lowest_empty_orbital": {"eV": 0.53, "percent_on_the_guest": 21}}, "+2": {"nearest_atoms_Å": {"As": [2.42], "Se": [2.5, 2.65, 2.66, 2.71, 2.73]}, "largest_move_of_a_host_atom_Å": 0.36, "the_cell's_moment_μB": 0, "highest_filled_orbital": {"eV": -0.03, "percent_on_the_guest": 10}, "lowest_empty_orbital": {"eV": 0.81, "percent_on_the_guest": 22}}, "0": {"nearest_atoms_Å": {"As": [2.41, 2.42], "Se": [2.5, 2.5]}, "largest_move_of_a_host_atom_Å": 0.61, "the_cell's_moment_μB": 0, "highest_filled_orbital": {"eV": -0.1, "percent_on_the_guest": 15}, "lowest_empty_orbital": {"eV": 1.63, "percent_on_the_guest": 4}}, "-2": {"nearest_atoms_Å": {"As": [2.37], "Se": [2.48, 2.58, 2.67]}, "largest_move_of_a_host_atom_Å": 2.13, "the_cell's_moment_μB": 0, "highest_filled_orbital": {"eV": 0.1, "percent_on_the_guest": 12}, "lowest_empty_orbital": {"eV": 1.63, "percent_on_the_guest": 10}}}}, "DD-RSH-CAM": {"moments_and_shares": "Hirshfeld's and Voronoi's, in our DFT code", "by_charge": {"+2": {"nearest_atoms_Å": {"As": [2.43], "Se": [2.5, 2.67, 2.67, 2.72, 2.74]}, "largest_move_of_a_host_atom_Å": 0.35, "the_cell's_moment_μB": 0, "highest_filled_orbital": {"eV": -0.06, "percent_on_the_guest": 6}, "lowest_empty_orbital": {"eV": 0.72, "percent_on_the_guest": 21}}, "+1": {"nearest_atoms_Å": {"As": [2.48], "Se": [2.64, 2.71, 2.71, 2.71, 2.71]}, "largest_move_of_a_host_atom_Å": 0.2, "the_cell's_moment_μB": 1, "moment_on_the_guest_μB": 0.47, "highest_filled_orbital": {"eV": 0.01, "percent_on_the_guest": 9}, "lowest_empty_orbital": {"eV": 1.01, "percent_on_the_guest": 24}}, "0": {"nearest_atoms_Å": {"As": [2.42, 2.43], "Se": [2.51, 2.52]}, "largest_move_of_a_host_atom_Å": 0.56, "the_cell's_moment_μB": 0, "highest_filled_orbital": {"eV": -0.09, "percent_on_the_guest": 13}, "lowest_empty_orbital": {"eV": 1.5, "percent_on_the_guest": 4}}}}}, "structure": {"host": {"relaxed_in": "r²SCAN+rVV10", "relaxed_by": "our DFT code", "cell": {"a": 13.681, "b": 3.733, "c": 9.505, "beta": 94.74}, "sites": [["As", "4i", 0.1153, 0, 0.4327], ["As", "4i", 0.2954, 0, 0.8623], ["Se", "4i", 0.131, 0, 0.966], ["Se", "4i", 0.2728, 0, 0.3345], ["Se", "4i", 0.4666, 0, 0.7111]], "starting_structure": "a measured one from the Crystallography Open Database"}, "defect_in_r²SCAN+rVV10": {"supercell_vectors_Å": [[-0.808, 0.0, 9.471], [6.841, -9.333, 0.016], [6.841, 9.333, 0.016]], "the_16_nearest_atoms_from_the_guest_by_charge_Å": {"+2": [["As", -0.29, -0.01, 2.41], ["Se", -0.2, 0.0, -2.54], ["Se", -1.86, -1.89, 0.01], ["Se", -1.88, 1.88, 0.01], ["Se", 1.96, 1.79, -0.39], ["Se", 1.96, -1.81, -0.39], ["As", 3.05, -0.01, 1.04], ["As", -2.61, 0.0, -1.92], ["Se", -2.58, 0.0, 3.01], ["Se", 0.71, 1.86, 3.63], ["Se", 0.71, -1.88, 3.63], ["As", -0.33, 3.73, 2.27], ["As", -0.32, -3.74, 2.28], ["As", -4.14, -1.83, 0.91], ["As", -4.15, 1.82, 0.9], ["Se", -0.21, 3.71, -2.81]], "0": [["As", 1.72, -1.68, -0.34], ["As", -1.74, -1.67, 0.3], ["Se", -0.53, 0.94, 2.24], ["Se", 0.49, 0.94, -2.26], ["As", 1.45, 2.59, -0.78], ["As", -1.49, 2.58, 0.76], ["Se", 2.99, 0.68, 1.62], ["Se", -3.03, 0.68, -1.65], ["Se", -0.6, -3.27, 1.84], ["Se", 0.56, -3.28, -1.88], ["Se", 3.76, -1.27, -1.53], ["Se", -3.79, -1.26, 1.5], ["As", 2.92, 0.58, -3.29], ["As", -2.97, 0.57, 3.26], ["Se", 2.89, -3.14, 1.44], ["Se", -2.93, -3.14, -1.47]], "-2": [["As", -2.26, 0.72, 0.21], ["Se", 0.47, 1.95, 1.47], ["Se", -0.97, -1.63, -1.68], ["Se", 2.18, 0.19, -1.4], ["Se", 0.36, -1.75, 1.89], ["Se", -1.08, 2.31, -2.13], ["As", 1.28, -1.63, -2.86], ["As", -1.86, 2.13, 2.19], ["As", -0.13, -3.64, -0.31], ["As", 1.24, 2.0, -2.91], ["Se", -3.41, -0.81, 1.61], ["As", -0.25, 3.9, -0.47], ["As", -1.82, -2.19, 2.83], ["As", 1.72, 0.19, 3.76], ["Se", 2.18, -3.51, -1.23], ["Se", 4.08, -1.73, 1.13]]}}}, "notes": {"on all the methods": ["Charges from +4 to −2 were calculated, in a supercell of 50 atoms whose images lie 9.5 Å apart. There, at one mean-value k-point, away from Γ, VASP relaxed 173 defect structures with PBEsol, and then, with r²SCAN+rVV10, the best at each charge that the defect held. A relaxation stops, often at its first step in the second functional, once it is predicted to gain under 4 meV more in the first or 8 meV in the second (16 after its first step), and that gain is counted. One that runs out of steps may have up to 50 meV left. The size correction (after Kumagai and Oba) uses a static permittivity of 13 to 101 by axis. Of the structures in PBEsol, 120 began from random places, at charges of +4, +3, +2, +1 and 0, and seven of these came to no usable end. An earlier best structure at each such charge was also relaxed further in PBEsol, towards a tolerance of 0.2 meV. Where PBEsol left other forms near the best there, the lowest few were relaxed in r²SCAN+rVV10 too. Last, seven in PBEsol began from the best structure of a nearby charge. That stage found no clearly lower state that is counted. Since the first supercell's size can decide between close structures, six more of them, at charges of +3, +2 and 0, were relaxed in r²SCAN+rVV10 in a larger one too. No clearly lower state came of that. After all that, two more structures were supplied, since other runs of ours suggested a lower state or a further stable charge. At −1 and −2 there were two that we had reached by relaxations, at this charge or others, from a starting structure with the guest in a host atom's place and that atom beside it. Each was relaxed in r²SCAN+rVV10 in the first supercell and, if it was sound there, in the larger one, which decides. At −1 and −2 it gave the only state that the defect holds by itself in r²SCAN+rVV10. This study's search in PBEsol hadn't reached −1 and −2. Each form that we had reached so was also tried in PBEsol at any nearby charge where it seemed promising, and only the best were supplied.", "But for what was supplied, only its likeliest places and some random ones were calculated, so a lower one may have been missed.", "A guest that takes a host atom's site, and leaves that atom between the others, can count as this defect too, but the search often misses such forms. The values aren't compared with those of the two as separate defects, which may cost less.", "Only the nearest neighbours are listed, so longer bonds may be left out.", "Every value leaves out spin–orbit coupling, which in r²SCAN+rVV10 hardly changes the host's gap.", "The host was relaxed with its symmetry kept. On a coarser k-mesh that both codes took, VASP's gap with the supercell's PAW files differs from our DFT code's in HSE06 by −0.013 eV (−1.2%), and in DD-RSH-CAM by +0.009 eV (+0.9%).", "DD-RSH-CAM's share of exact exchange comes from the electronic permittivity in r²SCAN, and wasn't made self-consistent. Fitted to the screening in the random-phase approximation on r²SCAN's bands, its inverse range is 1.22 Å⁻¹.", "The search can still miss a lower structure. In 91 settled defects of a random sample, twelve further random starting structures at each charge that they held lowered the least energy at some Fermi level by over 0.1 eV in 11, in r²SCAN's first supercell. The median of those falls was 0.4 eV (17% of the gap), and the largest 1.9 eV. Counting unstable charges too, 27 of 424 states fell by over 0.1 eV. This record's search had one more round than was tested there, and how often that still misses a structure wasn't measured.", "To scale any error here, 0.1 eV is 9.4% of this crystal's gap in HSE06. The tests and other runs of ours that the methods' notes cite mostly used earlier builds of the programs."], "on r²SCAN+rVV10": ["Aligned by the mean electrostatic potential, HSE06's valence-band top lies 0.15 eV below r²SCAN+rVV10's, and its conduction-band bottom 0.17 eV above r²SCAN+rVV10's, whose gap is 0.74 eV with the supercell's settings. Unless it is said below, a deep level stays put while those edges move, so its depth changes by that edge's shift.", "With r²SCAN+rVV10, VASP also relaxed the states that are stable or nearly so in a larger supercell, of 100 atoms whose images lie 13.7 Å apart, and corrected them likewise. That changed their energies by +0.45 eV at +4, +0.32 eV at +3, +0.21 eV at +2, +0.09 eV at +1, +0.09 eV at 0, +0.24 eV at −1 and +0.36 eV at −2. In that cell they and the perfect crystal were last relaxed with four k-points in place of one, which by itself changed their energies by up to 0.07 eV, except that a state with a trapped or a widely spread carrier kept one, and takes that change from a state without it. The results include those changes, while the structures and the relaxation that follows a capture are the first cell's. Any other charge takes the change of the nearest one that was repeated. Counting from the valence-band top, the first cell alone gave (+2/0) at 0.32 eV; (0/−2) at 0.84 eV. A still larger cell might move (0/−2) by up to as much again, either way.", "The level (+2/0) takes more than one electron at once, but there the charge +1 lies 0.01 eV higher, so near that a negative U isn't shown. The level (0/−2) takes more than one electron at once (negative U), and there the charge −1 lies 0.10 eV higher.", "At a charge of +2, it has 1 As at 2.43 Å and 5 Se at 2.54 to 2.70 Å. At a charge of 0, it has 2 As at 2.43 Å and 2 Se at 2.49 Å. At a charge of −2, it has 1 As at 2.38 Å and 4 Se at 2.49 to 2.61 Å, and one As atom has moved 2.1 Å away from it.", "At a charge of +4 it or the atoms near it can rearrange, but the best such structure that was found misses being stable by 0.40 eV where it comes nearest: it has 6 Se at 2.56 to 2.61 Å.", "From its element at 0 K, whatever else that would form, it costs 0.90 eV less.", "At a charge of +2 the defect can capture an electron from the conduction-band bottom, which frees 0.79 eV. The atoms then move, by 2.4 amu^½ Å in mass-weighted distance, and give 0.13 eV to phonons, so the emission peaks at 0.66 eV. Of that relaxation, 0.03 eV is the correction for the cell's size, mostly for the ions' polarisation beyond it. The motion and its forces are only those within the cell. By the forces that set off that motion, the phonons' mean energy is 17 meV, and so the Huang–Rhys factor is 7.7. That makes the band 0.11 eV wide at half its height in the cold, and 0.19 eV at 300 K. The two states' parabolas cross 0.87 eV up, which is the classical barrier to capture without light. Any error in HSE06's gap passes into these energies. This capture is at the level (+2/+1), 0.27 eV above the valence-band top and 0.79 eV below the conduction-band bottom. That isn't among the levels above, since the state at a charge of +1 misses being stable by 0.01 eV where it comes nearest. In that state, with one unpaired electron and 40% of the atoms' spin on one Pd, it has 1 As at 2.45 Å and 5 Se at 2.65 to 2.69 Å. Stiff modes rule the phonons' mean energy, so the Huang–Rhys factor is a lower bound. This isn't the light of a transition within Pd's own d or f shells, which wasn't calculated. In our tests of an earlier version of this method in GaN, emission peaks were 0.15 to 0.9 eV too low, or 4 to 26% of its gap.", "Where Pd has a partly filled d or f shell, its levels are less sure, since r²SCAN misplaces such a shell. The spin isn't settled, since in the first supercell, with two unpaired electrons the charge of +2 lies only about 0.10 eV higher than with none. That near the valence-band top, and at so high a charge, (+2/0) may not lie in the gap at all, given the error of the correction for the cell's size. That near the conduction-band bottom, and at so high a charge, (0/−2) may not lie in the gap at all, given the error of the correction for the cell's size. The study stops at a charge of −2, though the defect may have room for more electrons. So a level may be missing, and the formation energy too high where the Fermi level is high. No sure result came of the search for a distortion that traps an electron at a charge of +4, so a lower state at a charge of +3 may have been missed.", "These numbers aren't settled, and are only for information. With the Fermi level at the valence-band top, the formation energy came out at 1.12 eV at a charge of +4.", "At a charge of +3, where it isn't stable, the last carriers may be the band's own, which only so small a cell holds near the defect. The level (0/−2) lies inside r²SCAN's own conduction band, and would leave the gap if it moved with that edge to HSE06's.", "The chemical potentials rest on energies at 0 K in r²SCAN+rVV10, by our DFT code, of the elements, the host and any competing phases, each relaxed within its symmetry and searched for lower magnetic states in small cells. Those phases were picked from lists of known and predicted crystals by earlier calculations and learned potentials' estimates, so one may have been missed. Unmeasured cells that seem to be only the host with a little of the guest weren't counted.", "At a charge of −2 it has in effect taken one As's site in the first supercell, so the atom without a site is the host's."], "on HSE06": ["Our DFT code then relaxed the perfect cell and eight of the defect's structures in HSE06, on the same lattice but without dispersion forces. The perfect cell's atoms moved by up to 0.03 Å, which gained 0.09 eV, and the defect's structures were given the same moves beforehand. The valence-band top and the gap of 1.02 eV are HSE06's by our DFT code for the crystal's own cell, whose atoms were relaxed likewise, but on a k-mesh and with its symmetry kept. That narrowed the gap by 0.04 eV.", "A carrier is widely spread in the hybrid. In so small a cell such a hole's exchange with itself and the size correction tend to make its level too deep, and it may really be shallow. The levels beside a charge of +3 aren't settled.", "A charge of +3 or +4 isn't counted, since its last carriers are probably the band's own, which only so small a cell holds near the defect.", "At each structure's end our DFT code searched for a lower electronic state, with the net spin free. The atoms were held in that search, so it can miss a state that is lower only once they have moved. For the states that count it found none more than 0.03 eV lower.", "Last, this hybrid relaxed the defect straight from each supplied structure. At −1 and −2 that gave the state that counts, whose gain on relaxing is from there.", "With r²SCAN+rVV10, VASP also relaxed the states that are stable or nearly so in a larger supercell, of 100 atoms whose images lie 13.7 Å apart, and corrected them likewise. That changed their energies by +0.45 eV at +4, +0.32 eV at +3, +0.21 eV at +2, +0.09 eV at +1, +0.09 eV at 0, +0.24 eV at −1 and +0.36 eV at −2. In that cell they and the perfect crystal were last relaxed with four k-points in place of one, which by itself changed their energies by up to 0.07 eV, except that a state with a trapped or a widely spread carrier kept one, and takes that change from a state without it. HSE06 wasn't run in that cell, and its energies at those charges are given the same changes. A still larger cell might move a level by up to as much again, either way. Any other charge takes the change of the nearest one that was repeated.", "As the Fermi level rises through the gap, the defect's charge seems to go from +4 to +3, then +2, then 0, then −2. (+4/+3) isn't settled, and came out 0.01 eV above the valence-band top and 1.01 eV below the conduction-band bottom. (+3/+2) isn't settled, and came out 0.03 eV above the valence-band top and 0.99 eV below the conduction-band bottom. (+2/0) lies 0.19 eV above the valence-band top and 0.84 eV below the conduction-band bottom. It takes more than one electron at once (negative U), and there the charge +1 lies 0.12 eV higher. (0/−2) lies 1.02 eV above the valence-band top and 0.01 eV below the conduction-band bottom. It takes more than one electron at once (negative U), and there the charge −1 lies 0.25 eV higher.", "Counting from the valence-band top, the study from r²SCAN+rVV10's energies, in HSE06's gap of 1.06 eV on r²SCAN's structure, has (+2/0) at 0.26 eV; (0/−2) at 0.97 eV.", "At a charge of +2, it has 1 As at 2.42 Å and 5 Se at 2.50 to 2.73 Å. At a charge of 0, it has 2 As at 2.42 Å and 2 Se at 2.50 Å. At a charge of −2, it has 1 As at 2.37 Å and 4 Se at 2.48 to 2.67 Å, and one As atom has moved 2.1 Å away from it.", "The defect's own relaxation in HSE06 gained 0.09 eV at +4, 0.05 eV at +3, 0.04 eV at +2, 0.03 eV at +1, 0.15 eV at 0, 0.02 eV at −1 and 0.07 eV at −2. At a charge of +3 a carrier has a wide orbital, which in so small a cell gains up to 0.11 eV too much by exchange with itself, so it may be bound that much less.", "The following capture's numbers are only for information, and aren't settled, since one of its two states isn't counted as stable. At a charge of +2 the defect can capture an electron from the conduction-band bottom, which frees 0.72 eV. The atoms then move, by 2.8 amu^½ Å in mass-weighted distance, and give 0.16 eV to phonons, so the emission peaks at 0.56 eV. Of that relaxation, 0.03 eV is the correction for the cell's size, mostly for the ions' polarisation beyond it. The motion and its forces are only those within the cell. By the forces that set off that motion, the phonons' mean energy is 19 meV, and so the Huang–Rhys factor is 8.6. That makes the band 0.13 eV wide at half its height in the cold, and 0.22 eV at 300 K. The two states' parabolas cross 0.48 eV up, which is the classical barrier to capture without light. Any error in HSE06's gap passes into these energies. This capture is at the level (+2/+1), 0.30 eV above the valence-band top and 0.72 eV below the conduction-band bottom. That isn't among the levels above, since the state at a charge of +1 misses being stable by 0.12 eV where it comes nearest. In that state, with one unpaired electron and 40% of the atoms' spin on one Pd, it has 1 As at 2.46 Å and 5 Se at 2.62 to 2.70 Å.", "Where Pd has a partly filled d or f shell, its levels are less sure, since its starting structures and spins come mostly from semilocal functionals, and a hybrid too can misplace such a shell. That near the valence-band top, and at so high a charge, (+4/+3), (+3/+2) and (+2/0) may not lie in the gap at all, given the error of the correction for the cell's size. That near the conduction-band bottom, and at so high a charge, (0/−2) may not lie in the gap at all, given the error of the correction for the cell's size. The study stops at a charge of −2, though the defect may have room for more electrons. So a level may be missing where the Fermi level is high. No sure result came of the search for a distortion that traps an electron at a charge of +4, so a lower state at a charge of +3 may have been missed.", "At a charge of −2 it has in effect taken one As's site in the first supercell, so the atom without a site is the host's."], "on DD-RSH-CAM": ["Our DFT code then relaxed the perfect cell and eight of the defect's structures in DD-RSH-CAM, on the same lattice but without dispersion forces. The perfect cell's atoms moved by up to 0.02 Å, which gained 0.05 eV, and the defect's structures were given the same moves beforehand. The valence-band top and the gap of 0.94 eV are DD-RSH-CAM's by our DFT code for the crystal's own cell, whose atoms were relaxed likewise, but on a k-mesh and with its symmetry kept. That narrowed the gap by 0.02 eV. DD-RSH-CAM's share of exact exchange falls from 100% at short range to 6% at long range, which is the inverse of the crystal's electronic permittivity, and is half way between at 0.4 Å.", "At each structure's end our DFT code searched for a lower electronic state, with the net spin free. The atoms were held in that search, so it can miss a state that is lower only once they have moved. For the states that count it found none more than 0.03 eV lower.", "Last, this hybrid relaxed the defect straight from each supplied structure. At −1 and −2 that gave the state that counts, whose gain on relaxing is from there.", "With r²SCAN+rVV10, VASP also relaxed the states that are stable or nearly so in a larger supercell, of 100 atoms whose images lie 13.7 Å apart, and corrected them likewise. That changed their energies by +0.45 eV at +4, +0.32 eV at +3, +0.21 eV at +2, +0.09 eV at +1, +0.09 eV at 0, +0.24 eV at −1 and +0.36 eV at −2. In that cell they and the perfect crystal were last relaxed with four k-points in place of one, which by itself changed their energies by up to 0.07 eV, except that a state with a trapped or a widely spread carrier kept one, and takes that change from a state without it. DD-RSH-CAM wasn't run in that cell, and its energies at those charges are given the same changes. A still larger cell might move a level by up to as much again, either way. Any other charge takes the change of the nearest one that was repeated.", "As the Fermi level rises through the gap, the defect's charge goes from +2 to +1, then 0. (+2/+1) lies 0.17 eV above the valence-band top and 0.77 eV below the conduction-band bottom. (+1/0) lies 0.26 eV above the valence-band top and 0.68 eV below the conduction-band bottom. No negative state was found to be stable in the gap (though the crossing (0/−2) lies only 0.02 eV inside the conduction band).", "Counting from the valence-band top, the study from r²SCAN+rVV10's energies, in HSE06's gap of 1.1 eV, has (+2/0) at 0.26 eV; (0/−2) at 0.97 eV. That puts (+2/0) 0.80 eV and (0/−2) 0.09 eV below HSE06's conduction-band bottom.", "At a charge of +2, it has 1 As at 2.43 Å and 5 Se at 2.50 to 2.74 Å. At a charge of +1, with one unpaired electron and 47% of the atoms' spin on one Pd, it has 1 As at 2.48 Å and 5 Se at 2.64 to 2.71 Å. At a charge of 0, it has 2 As at 2.43 Å and 2 Se at 2.52 Å.", "At a charge of +4 it can rearrange, but the best such structure that was found misses being stable by 0.05 eV where it comes nearest: it has 6 Se at 2.54 to 2.61 Å.", "The defect's own relaxation in DD-RSH-CAM gained 0.06 eV at +4, 0.02 eV at +3, 0.03 eV at +2, 0.03 eV at +1, 0.06 eV at 0, 0.02 eV at −1 and 0.03 eV at −2.", "At a charge of +1 the defect can capture an electron from the conduction-band bottom, which frees 0.68 eV. The atoms then rearrange, by 28.5 amu^½ Å in mass-weighted distance, and give 0.52 eV to phonons. Of that relaxation, 0.06 eV is the correction for the cell's size, mostly for the ions' polarisation beyond it. The motion and its forces are only those within the cell. An atom moves by 1.5 Å or more, even to the nearest copy of the final structure. Any error in DD-RSH-CAM's gap passes into these energies. One pair of parabolas doesn't describe so long a move, so the phonons' energy, the Huang–Rhys factor and the barrier can't be trusted. This isn't the light of a transition within Pd's own d or f shells, which wasn't calculated. This hybrid's light, as it's calculated here, wasn't checked against measurement. In r²SCAN+rVV10 a larger supercell with four k-points makes the relaxation energy 40% lower. If the defect's level is nearly degenerate, those four can hide a real Jahn–Teller distortion, and that cell's value may itself be too low. Neither cell's value is known to be right. This capture's own is the first cell's, so it and the distance, Huang–Rhys factor, barrier and emission that go with it can't be trusted. The zero-phonon line doesn't depend on it.", "Where Pd has a partly filled d or f shell, its levels are less sure, since its starting structures and spins come mostly from semilocal functionals, and a hybrid too can misplace such a shell. That near the valence-band top, and at so high a charge, (+2/+1) may not lie in the gap at all, given the error of the correction for the cell's size. No sure result came of the search for a distortion that traps an electron at a charge of +4, so a lower state at a charge of +3 may have been missed.", "The charge +1 is stable by only 0.04 eV, which is within this method's error, so it may not be stable at all.", "The search was cut short on the side of more negative charges, so one that isn't counted may be stable near the conduction band."]}, "run_times": ["HSE06 single point, with a search for lower states, in our DFT code, 2 runs (50 to 51 atoms): 225 to 407 s each on 8 vCPUs (AMD EPYC).", "HSE06 relaxation, with a search for lower states, in our DFT code, 8 runs (50 to 51 atoms): 199 to 2,957 s each on 8 vCPUs (AMD EPYC, Intel Xeon).", "HSE06 band edges of the host in our DFT code, 2 runs (10 atoms): 55 to 75 s each on 16 vCPUs (Intel Xeon).", "HSE06 relaxation of the host's own cell in our DFT code (10 atoms): 69 s on 8 vCPUs (AMD EPYC).", "DD-RSH-CAM single point, with a search for lower states, in our DFT code, 2 runs (50 to 51 atoms): 135 to 392 s each on 8 vCPUs (AMD EPYC, Intel Xeon).", "DD-RSH-CAM relaxation, with a search for lower states, in our DFT code, 8 runs (50 to 51 atoms): 238 to 4,149 s each on 8 vCPUs (AMD EPYC, Intel Xeon).", "DD-RSH-CAM band edges of the host in our DFT code, 2 runs (10 atoms): 70 to 75 s each on 16 vCPUs (AMD EPYC, Intel Xeon).", "DD-RSH-CAM relaxation of the host's own cell in our DFT code (10 atoms): 66 s on 8 vCPUs (AMD EPYC).", "HSE06 relaxation, with a search for lower states, in our DFT code, 2 runs (51 atoms): 18 to 20 s each on one H100.", "DD-RSH-CAM relaxation, with a search for lower states, in our DFT code, 2 runs (51 atoms): 24 to 28 s each on one H100.", "HSE06 single point of a reference in our DFT code (1 atoms): 12 s on 8 vCPUs (AMD EPYC).", "r²SCAN+rVV10 single point, with a search for lower states, in our DFT code, 4 runs (50 to 51 atoms): 43 to 221 s each on 8 vCPUs (AMD EPYC, Intel Xeon).", "r²SCAN+rVV10 single point of a reference in our DFT code (1 atoms): 4 s on 8 vCPUs (AMD EPYC).", "G₀W₀ of the host in our DFT code (10 atoms): 166 s on 16 vCPUs (Intel Xeon).", "G₀W₀ of a doped supercell in our DFT code, 2 runs (51 atoms): 91 to 101 s each on 16 vCPUs (AMD EPYC)."]}